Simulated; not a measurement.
{"property": "adsorption energy", "adsorbate": "Ti(OiPr)4", "adsorbate_name": "tetraisopropoxotitanium", "adsorbate_formula": "C12H28O4Ti", "surface": "bare α-Al₂O₃(0001)", "series": ["Adsorption of compounds of Ti on bare α-Al₂O₃(0001), changing the ligands", "Adsorption of Ti(OiPr)4 on bare oxides, changing the oxide", "Adsorption of Ti(OiPr)4 on α-Al₂O₃(0001), changing how the surface is ended"], "definition": "The energy of the slab with one adsorbate, less those of the relaxed clean slab and the free adsorbate, so that a negative one means binding. It has no zero-point, thermal or spin–orbit term.", "method": "Plane-wave PAW DFT, with a dipole correction and Gaussian smearing of 0.01 eV, extrapolated to none. r²SCAN+rVV10 relaxed the slabs at a cutoff of 570 eV with the Γ point. rev-vdW-DF2, RPBE-D3, HSE06-D3 and ωB97M-V are self-consistent single points on those structures, at 510 eV (570 for ωB97M-V). D3 is the dftd3 library's, with zero damping for RPBE and Becke–Johnson damping for HSE06. The free adsorbate is in a box, at Γ, relaxed from a conformer that the learned potential OrbMol chose. The DFT code's cutoffs are the middle of a smooth edge, and its single points have its search for lower electronic states. The slab's runs have no spin, and that with the adsorbate was tested for a magnetic state.", "slab": "The slab was cut from the bulk crystal, with 4 Al–O₃–Al layers, of which the lowest is held. Its back is bare and relaxed. Its cell has 56 Al and 84 O, and one adsorbate on one side, which is 0.73 per nm².", "search": "The learned potential PET-MAD with D3 and another learned potential proposed poses from 240 starts and 48 further moves. DFT took a few steps in 10 trials, and went on to relax 2. The search was for the whole molecule, and didn't look for its reactions, whose products may lie much lower. Starts were put in contact, so a barrier may lie between the gas and a structure here.", "known_errors": "Against 25 measured energies of small molecules on bare MgO, TiO₂ and ZnO, r²SCAN+rVV10 passed our check. It missed them by 0.12 eV on average (20% of their mean), always binding too strongly, and changes between like cases by 0.08 eV (23%). The other methods' errors in the energies were 9% in rev-vdW-DF2, 17% in RPBE-D3, 24% in HSE06-D3 and 19% in ωB97M-V. None of those adsorbates had Ti, so this case counts as unchecked. In 76 adsorptions of molecules on silicon and, less often, its oxide and nitride, mostly weak ones, the mean differences from our values corrected to CCSD(T) were 8% (0.05 eV) for r²SCAN+rVV10, 10% for rev-vdW-DF2, 12% for ωB97M-V, 15% for RPBE-D3 and 17% for HSE06-D3. In 70 random cases, two searches that were at least as thorough as this one differed by over 0.05 eV in five (by up to 1.2 eV, or about 50%), and in a sixth only one of them found a minimum with the molecule whole. So a lower structure is missed in a few per cent or more. In 25 cases, 1.3 to 2 times the area moved the energy by 0.02 eV on average (1%), and 0.19 at most. In 27 cases on nine crystalline faces, a slab half as thick again moved it by 0.01 eV on average (1%) and 0.08 at most, but on rutile TiO₂(110) the thickness moved it by up to 0.3 eV (12%).", "adsorption_energy_eV": {"r²SCAN+rVV10": -5.33, "rev-vdW-DF2": -4.74, "RPBE-D3": -4.64, "HSE06-D3": -5.44, "ωB97M-V": -5.37}, "agreement": "The 5 functionals agree on the sign. They span 0.80 eV, or 15% of r²SCAN+rVV10's value.", "log10_of_the_desorption_rate_per_s": {"about": "Only an estimate, which takes the binding energy for the barrier. Its prefactor of 1e16 per second is assumed, and could be off by two or three powers of ten. Each 0.1 eV of error in the energy is about another, and r²SCAN+rVV10 mostly binds too strongly, so the true rate is probably higher, and may lie outside the range. A reaction may come first.", "150 °C": {"r²SCAN+rVV10": -47, "range_over_the_functionals": [-49, -39]}, "300 °C": {"r²SCAN+rVV10": -31, "range_over_the_functionals": [-32, -25]}}, "in_r²SCAN+rVV10": {"geometry": {"about": "A bond here is a distance within 0.4 Å of the sum of two covalent radii, or 0.3 Å with H.", "binding": "Its Ti is bonded to 3 O of the surface; 3 of its O are each bonded to 1 Al of the surface.", "bonds_to_the_surface": {"adsorbate Ti (which had bonds to 4 O) to surface O (which had bonds to 3 Al)": {"ang": [2.16, 2.3, 2.31], "bond_index_ICOBI": [0.4, 0.28, 0.27]}, "adsorbate O (which had bonds to 1 C and 1 Ti) to surface Al (which had bonds to 3 O)": {"ang": [1.79, 1.81, 1.82], "bond_index_ICOBI": [0.51, 0.51, 0.48]}}, "height_of_its_lowest_Ti_over_the_outermost_Al_and_O_ang": 1.75, "its_most_changed_bonds_free_and_adsorbed_ang": {"Ti–O": [[1.814, 2.11], [1.806, 2.068], [1.801, 2.015], [1.796, 1.813]], "C–O": [[1.413, 1.468], [1.412, 1.457], [1.413, 1.442], [1.41, 1.415]], "C–H": [[1.099, 1.089], [1.094, 1.089], [1.099, 1.094], [1.099, 1.095]]}, "largest_move_in_the_slab_but_for_H_ang": {"Al": 0.36}, "shortest_distance_to_its_periodic_images_ang": 3.67}, "parts_of_the_energy_eV": {"straining_the_slab": 1.63, "straining_the_adsorbate": 3.86, "between_its_periodic_images_without_the_slab": -0.03, "joining_the_two_in_those_shapes": -10.79}, "rVV10's_term_within_the_whole_eV": -1.14, "bader_charges_e": {"net_on_the_adsorbate's_atoms": -0.29, "at_its_closest_bonds_before_and_after": {"adsorbate O (which had bonds to 1 C and 1 Ti)": [-1.17, -1.31], "surface Al (which had bonds to 3 O)": [2.55, 2.58], "adsorbate Ti (which had bonds to 4 O)": [2.27, 2.33], "surface O (which had bonds to 3 Al)": [-1.71, -1.62]}}, "dipole_of_the_free_adsorbate_debye": 1.78, "shift_of_the_vacuum_level_on_adsorption_eV": -0.88, "other_relaxed_structures": [{"binding": "Its Ti is bonded to 3 O of the surface; 3 of its O are each bonded to 1 Al of the surface.", "closest_bonds": ["adsorbate Ti (which had bonds to 4 O) to surface O (which had bonds to 3 Al), 2.00 Å", "adsorbate Ti (which had bonds to 4 O) to surface O (which had bonds to 3 Al), 2.10 Å"], "energy_from_the_same_zero_eV": -5.23}], "structure": {"about": "In Å, from the slab's nearest atom, with z along the outward normal.", "cell_ang": [[12.576, 0.0, 0.0], [-6.288, 10.891, 0.0], [0.0, 0.0, 31.0]], "adsorbate": ["Ti -2.68 -0.47 1.37", "C -2.28 -0.34 5.56", "C -3.03 0.28 4.39", "C -2.86 1.79 4.37", "O -2.63 -0.32 3.18", "H -2.41 -1.42 5.59", "H -1.21 -0.13 5.50", "H -2.66 0.08 6.50", "H -4.10 0.06 4.53", "H -1.80 2.07 4.43", "H -3.28 2.22 3.46", "H -3.37 2.23 5.23", "C -1.01 -3.05 2.93", "C -2.43 -3.42 2.56", "C -3.37 -3.61 3.74", "O -3.02 -2.43 1.66", "H -0.42 -2.88 2.03", "H -0.99 -2.15 3.55", "H -0.57 -3.87 3.50", "H -2.39 -4.35 1.98", "H -4.35 -3.92 3.40", "H -2.97 -4.38 4.40", "H -3.47 -2.68 4.30", "C 0.05 2.18 2.52", "C 0.00 0.68 2.73", "C 1.39 0.08 2.86", "O -0.70 0.03 1.65", "H 0.44 2.67 3.42", "H 0.70 2.44 1.67", "H -0.95 2.58 2.31", "H -0.57 0.45 3.63", "H 2.00 0.31 1.98", "H 1.34 -1.01 2.96", "H 1.89 0.49 3.74", "C -6.08 1.52 3.28", "C -5.72 0.45 2.26", "C -5.84 -0.97 2.76", "O -4.40 0.72 1.68", "H -7.14 1.42 3.52", "H -5.93 2.51 2.85", "H -5.51 1.45 4.21", "H -6.42 0.55 1.43", "H -6.86 -1.12 3.14", "H -5.69 -1.68 1.95", "H -5.15 -1.21 3.57"], "nearest_atoms_of_the_slab": ["Al 0.00 0.00 0.00", "Al -4.50 1.52 0.06", "Al -3.53 -3.08 0.03", "O -5.74 0.53 -0.59", "O -2.86 0.92 -0.28", "O -3.82 -1.38 -0.40", "O -1.35 -1.06 -0.42", "O -0.23 1.62 -0.53", "O -6.46 -2.12 -0.43", "O -2.03 -3.70 -0.51", "O 1.55 -0.59 -0.45", "O 0.61 -3.01 -0.42", "O 0.71 4.08 -0.43", "O 2.31 2.03 -0.42", "O -8.34 0.10 -0.44", "O -7.38 2.51 -0.43", "O -2.94 -6.12 -0.42", "Al -2.67 -0.54 -1.73", "O -2.16 3.57 -0.41", "Al -7.16 1.04 -1.62", "O -4.81 -4.13 -0.41", "O -4.73 3.15 -0.41", "Al -8.07 -1.56 -0.42", "Al 0.92 2.58 -1.60", "Al 0.92 -4.67 -0.37", "Al 2.69 0.51 -1.29", "Al -5.35 -1.02 -1.34", "Al -0.87 4.66 -0.36"]}}, "orbital_levels_from_the_vacuum_eV": {"about": "A thin slab's edges differ from a thick crystal's, and may be those of either face. An empty level within 1.2 eV of the vacuum is left out.", "r²SCAN+rVV10": {"clean_slab_over_the_whole_zone": {"highest_filled": -6.63, "lowest_empty": -1.29}, "free_adsorbate": {"highest_filled": -6.15, "lowest_empty": -1.46}, "with_the_adsorbate_on_the_mesh": {"highest_filled": -5.66, "lowest_empty": -2.95, "shares_of_those_on_the_adsorbate": [0.04, 0.97]}}, "HSE06": {"clean_slab_over_the_whole_zone": {"highest_filled": -7.37}, "free_adsorbate": {"highest_filled": -6.95}, "with_the_adsorbate_on_the_mesh": {"highest_filled": -6.47, "lowest_empty": -2.49, "shares_of_those_on_the_adsorbate": [0.04, 0.96]}}}, "runs_below": "They are those on the slab with its adsorbate, and any that ran out of memory. The references' had like inputs, and are left out with their warnings. The first steps were stopped after six on purpose, which the DFT code can call a failure.", "run_times": ["relaxations with a learned potential, and not DFT (185 atoms): 66 s on one shared H100.", "search for poses with the learned potential PET-MAD-S 1.6.0 and D3 (185 atoms): 3,640 s on 16 vCPUs (AMD EPYC).", "r²SCAN+rVV10 first steps from several poses in the DFT code, 3 runs (185 atoms): 257 to 553 s each on 8 vCPUs (AMD EPYC).", "r²SCAN+rVV10 relaxation, 2 runs (185 atoms): 178 to 194 s each on 8 vCPUs (AMD EPYC).", "r²SCAN+rVV10 single point, 2 runs (185 atoms): 223 to 439 s each on 8 vCPUs (AMD EPYC).", "rev-vdW-DF2 and RPBE single points (185 atoms): 70 s on 8 vCPUs (AMD EPYC).", "HSE06 single point (185 atoms): 15 s on one H200.", "ωB97M-V single point (185 atoms): 21 s on one H200."]}